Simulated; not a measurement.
{"formula": "V6Mo5Sb", "space_group": "Immm", "property": "Mössbauer parameters", "of": {"nucleus": "121Sb"}, "method": {"name": "r²SCAN", "program": "dft", "known_error": "In our tests its isomer shifts missed 16 measured ones by 0.5 mm/s on average, and its quadrupole couplings missed 83 measured ones of various elements, three of them Sb's, by 10% in the median."}, "notes": ["The parameters are for atoms at rest. Velocities are for the γ ray of 37.13 keV. The coupling is eQVzz, for the ground level's tabulated quadrupole moment Q of −543 mb (Stone, IAEA, INDC(NDS)-0833, 2021).", "The isomer shift is against InSb, from the density at the nucleus by a straight line that is fitted to the measured shifts of 16 sites. In our tests that line put InSb itself at +0.47 mm/s, and not at zero. How well it ranks similar crystals hasn't been tested.", "Spin–orbit coupling is left out, which can move the gradients at and beside Sb. In our tests it moved some heavy elements' by next to nothing, and Bi's in Bi₂Se₃ by over half."], "values": {"sites": {"Sb": {"isomer_shift_mm_per_s": 3.28, "quadrupole_coupling_mm_per_s": -1.76, "Vzz_1e21_V_per_m2": 4.01, "asymmetry": 0.39, "Vzz_axis": "along b"}}}, "structure": {"cell": {"a": 4.363, "b": 6.191, "c": 13.065}, "sites": [["V", "4g", 0, 0.2311, 0], ["V", "8l", 0, 0.2559, 0.3281], ["Mo", "2b", 0, 0.5, 0.5], ["Mo", "4i", 0, 0, 0.1689], ["Mo", "4j", 0.5, 0, 0.3381], ["Sb", "2c", 0.5, 0.5, 0]], "relaxed_in": "r²SCAN", "starting_structure": "a calculated one from the Alexandria database"}, "ground_state": {"method": "r²SCAN", "program": "dft", "energy_above_hull_meV_per_atom": 48, "magnetic_order": "none"}, "notes_on_the_results": {"notes": ["By Löwdin's projections, Sb's valence shell holds 1.45 s and 3.68 p electrons, of which the p orbital along the axis of Vzz holds 1.20 electrons, and the two across it 1.24 each on average. These counts move charge from anions to cations, so they compare only between sites with like neighbours, and to about 0.03 electron. In our tests an imbalance of under 0.2 electron followed the gradient poorly. In a few test crystals an s electron was worth about −19 mm/s of shift, and a p electron +1."]}, "run_times": {"this_property": ["r²SCAN single point with electric field gradients (12 atoms, 1,125 k-points): 21 s on 16 vCPUs (AMD EPYC).", "r²SCAN single point with electric field gradients (12 atoms, 480 k-points): 30 s on 4 vCPUs (AMD EPYC).", "r²SCAN single point (12 atoms, 480 k-points): 49 s on 4 vCPUs (AMD EPYC).", "Together these used 11 vCPU-minutes."]}}